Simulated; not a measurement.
{"formula": "ZrO2", "space_group": "Pca2_1", "property": "a dopant's or impurity's charge states, levels and formation energy", "of": {"defect": "Rh on Zr's site"}, "series": ["Guests on Zr's site in ZrO2 (Pca2_1)", "Rh on Zr's site in different crystals"], "results": {"r²SCAN": {"method": {"name": "r²SCAN supercell at one k-point, searched from several starting structures in PBEsol, corrected for its size, and set against HSE06's band edges, with the energies of the states that are stable or nearly so from a larger supercell of 192 atoms", "program": "VASP 6.6.1 for the supercells and the alignment of the band edges, and our DFT code for the host's permittivities, gap in HSE06 and competing phases, with our own scripts for the search, the relaxations and the size correction", "known_error": "As it's run here, against 33 measured levels of 4d and 5d metals on a site (21 in Si or Ge), this method was 0.18 eV off on average, or 14% of the gap (35% at worst), and mostly too high, where guessing mid-gap is 26% off. Any that it didn't find in the gap (5) count as at its edge. That passed our mark. The tests of the method as it's run here weren't blind: the calculation, and our rules for which values count, were refined after results on those cases had been seen, though nothing was fitted to them. Formation energies were checked only for 8 interstitial 3d metals in Si, and were 0.43 eV (16%) from measured ones on average, and mostly too low.", "formation_energies": "They are VASP's, all lowered by 0.05 eV, which is our DFT code's difference from it on single points at a charge of −1, each with its own elements. That is because VASP's PAW files here are lighter."}, "values": {"host_band_gap_in_HSE06_eV": 5.5, "stable_charges": [3, 2, 1, 0, -1, -2, -3, -5], "transition_levels": [{"charges": "+3/+2", "above_valence_band_eV": 0.14, "below_conduction_band_eV": 5.36}, {"charges": "+2/+1", "above_valence_band_eV": 0.78, "below_conduction_band_eV": 4.72}, {"charges": "+1/0", "above_valence_band_eV": 1.41, "below_conduction_band_eV": 4.09}, {"charges": "0/-1", "above_valence_band_eV": 2.1, "below_conduction_band_eV": 3.39}, {"charges": "-1/-2", "above_valence_band_eV": 3.6, "below_conduction_band_eV": 1.9}, {"charges": "-2/-3", "above_valence_band_eV": 3.96, "below_conduction_band_eV": 1.54}, {"charges": "-3/-5", "above_valence_band_eV": 4.62, "below_conduction_band_eV": 0.88}], "formation_energy_with_fermi_level_at_valence_band_top_eV": {"+3": -0.68, "+2": -0.54, "+1": 0.25, "0": 1.65, "-1": 3.76, "-2": 7.36, "-3": 11.31, "-4": 16.06, "-5": 20.55}, "formation_energy_with_fermi_level_in_mid_gap_eV": 1.01, "growth_for_these_energies": {"favours_the_defect": "most", "chemical_potentials_from_elements_at_0_K_eV": {"Rh": -0.32, "Zr": -8.63}, "in_equilibrium_with": ["solid RhO₂ from the Materials Project"]}, "unpaired_electrons": {"+3": 2, "+2": 3, "+1": 2, "0": 1, "-1": 0, "-2": 1, "-3": 0, "-5": 0}, "capture_of_a_carrier": {"charge_before": 0, "captures": "electron", "zero_phonon_line_eV": 3.39, "relaxation_energy_eV": 0.83, "mean_phonon_energy_meV": 69, "huang_rhys_factor": 12.1, "classical_barrier_to_nonradiative_capture_eV": 1.96, "emission_peak_if_radiative_eV": 2.56, "emission_width_at_300_K_eV": 0.61}}, "bader_charges": {"method": "Bader's partition of r²SCAN's density in our DFT code, on VASP's structures and spins, in units of e. They are usually much smaller than formal charges.", "by_the_cell's_charge": {"+3": {"guest": 1.95, "atom_that_it_replaces": 2.69, "nearest_neighbours": [{"element": "O", "count": 6, "mean_charge": -1.03, "in_the_perfect_crystal": -1.35}]}, "+2": {"guest": 1.97, "atom_that_it_replaces": 2.69, "nearest_neighbours": [{"element": "O", "count": 6, "mean_charge": -1.07, "in_the_perfect_crystal": -1.35}]}, "+1": {"guest": 1.83, "atom_that_it_replaces": 2.69, "nearest_neighbours": [{"element": "O", "count": 6, "in_the_perfect_crystal": -1.35}]}, "0": {"guest": 1.66, "atom_that_it_replaces": 2.69, "nearest_neighbours": [{"element": "O", "count": 6, "mean_charge": -1.19, "in_the_perfect_crystal": -1.35}]}, "−1": {"guest": 1.39, "atom_that_it_replaces": 2.69, "nearest_neighbours": [{"element": "O", "count": 6, "mean_charge": -1.24, "in_the_perfect_crystal": -1.35}]}, "−2": {"guest": 1.07, "atom_that_it_replaces": 2.69, "nearest_neighbours": [{"element": "O", "count": 5, "mean_charge": -1.26, "in_the_perfect_crystal": -1.35}]}, "−3": {"guest": 0.63, "atom_that_it_replaces": 2.69, "nearest_neighbours": [{"element": "O", "count": 4, "mean_charge": -1.26, "in_the_perfect_crystal": -1.35}]}, "−5": {"guest": -0.11, "atom_that_it_replaces": 2.69, "nearest_neighbours": [{"element": "Zr", "count": 1, "mean_charge": 2.42, "in_the_perfect_crystal": 2.69}, {"element": "O", "count": 3, "mean_charge": -1.26, "in_the_perfect_crystal": -1.34}]}}}, "second_code": {"method": "Our DFT code repeated the stable states in r²SCAN as single points on VASP's structures and spins, with its own PAW files and its own energies of the elements. It then searched each for a lower electronic state, with the spin free and the atoms held. The structures, the band edges, any change in a larger supercell and any hydrogen-like estimate are taken from the first calculation, so those aren't checked.", "levels_above_valence_band": {"(+3/+2)": {"VASP_eV": 0.14, "dft_eV": 0.13, "difference_as_percent_of_the_gap": -0.3}, "(+2/+1)": {"VASP_eV": 0.78, "dft_eV": 0.81, "difference_as_percent_of_the_gap": 0.6}, "(+1/0)": {"VASP_eV": 1.41, "dft_eV": 1.43, "difference_as_percent_of_the_gap": 0.5}, "(0/−1)": {"VASP_eV": 2.1, "dft_eV": 2.14, "difference_as_percent_of_the_gap": 0.7}, "(−1/−2)": {"VASP_eV": 3.6, "dft_eV": 3.59, "difference_as_percent_of_the_gap": -0.3}, "(−2/−3)": {"VASP_eV": 3.96, "dft_eV": 3.96, "difference_as_percent_of_the_gap": 0.0}, "(−3/−5)": {"VASP_eV": 4.62, "dft_eV": 4.6, "difference_as_percent_of_the_gap": -0.4}}, "formation_energy_from_the_elements_in_mid_gap": {"VASP_eV": 9.37, "dft_eV": 9.32, "difference_as_percent": -0.6}, "search_by_charge": {"+3": "It found no state more than 0.05 eV lower.", "+2": "It found no state more than 0.05 eV lower.", "+1": "It found no state more than 0.05 eV lower.", "0": "It found no state more than 0.05 eV lower.", "−1": "It found no state more than 0.05 eV lower.", "−2": "It found no state more than 0.05 eV lower.", "−3": "It found no state more than 0.05 eV lower.", "−5": "It found no state more than 0.05 eV lower."}}, "g0w0": {"method": "Our DFT code ran G₀W₀ from r²SCAN, without spin–orbit coupling, on the host's own cell, with a k-mesh of 3×3×3, and on the defect's closed shells, with the supercell's 96 sites and one k-point. A closed shell's quasiparticle gives the level with the atoms held, and our own code corrects that for the cell's size, taking its charge as a point. VASP's energy of the relaxation that follows is added where an electron leaves, and subtracted where one arrives. A level that takes several electrons at once is the mean of its steps. These levels weren't converged in the cell's size or checked against measurements, and a d or f level can depend strongly on the functional from which G₀W₀ starts.", "host's_gap_eV": 5.74, "levels": {"(0/−1)": {"r²SCAN's_level_as_percent_of_HSE06's_gap": 38, "G₀W₀'s_level_above_its_valence_band_eV": 2.07, "as_percent_of_its_gap": 36, "steps": [{"from_charge": -1, "to_charge": 0, "G₀W₀'s_level_with_the_atoms_held_eV": 1.29, "r²SCAN's_relaxation_energy_eV": 0.77, "change_in_a_larger_supercell_eV": 0.01}]}, "(−1/−2)": {"r²SCAN's_level_as_percent_of_HSE06's_gap": 65, "G₀W₀'s_level_above_its_valence_band_eV": 3.64, "as_percent_of_its_gap": 63, "steps": [{"from_charge": -1, "to_charge": -2, "G₀W₀'s_level_with_the_atoms_held_eV": 4.9, "r²SCAN's_relaxation_energy_eV": 1.26, "change_in_a_larger_supercell_eV": 0.01}]}, "(−2/−3)": {"r²SCAN's_level_as_percent_of_HSE06's_gap": 72, "G₀W₀'s_level_above_its_valence_band_eV": 4.08, "as_percent_of_its_gap": 71, "steps": [{"from_charge": -3, "to_charge": -2, "G₀W₀'s_level_with_the_atoms_held_eV": 2.45, "r²SCAN's_relaxation_energy_eV": 1.6, "change_in_a_larger_supercell_eV": 0.02}]}, "(−3/−5)": {"r²SCAN's_level_as_percent_of_HSE06's_gap": 84, "G₀W₀'s_level_above_its_valence_band_eV": 4.85, "as_percent_of_its_gap": 85, "steps": [{"from_charge": -3, "to_charge": -4, "G₀W₀'s_level_with_the_atoms_held_eV": 6.07, "change_in_a_larger_supercell_eV": -0.03}, {"from_charge": -5, "to_charge": -4, "G₀W₀'s_level_with_the_atoms_held_eV": 3.33, "change_in_a_larger_supercell_eV": 0.12}]}}}}, "HSE06": {"method": {"name": "HSE06 supercell at one k-point, with the atoms relaxed from where r²SCAN left them after a search in PBEsol, and corrected for its size, with r²SCAN's changes of energy in a larger supercell of 192 atoms", "program": "Our DFT code, after the semilocal runs in VASP 6.6.1, with our own scripts for the search, the relaxations and the size correction", "known_error": "As it's run here, against 33 measured levels of 4d and 5d metals on a site (21 in Si or Ge), this method was 0.12 eV off on average, or 10% of the gap (32% at worst), and mostly too high, where guessing mid-gap is 26% off. Any that it didn't find in the gap (6) count as at its edge. That passed our mark. The tests of the method as it's run here weren't blind: the calculation, and our rules for which values count, were refined after results on those cases had been seen, though nothing was fitted to them."}, "values": {"host_band_gap_eV": 5.53, "stable_charges": [2, 1, 0, -1, -2, -3, -5], "further_charges_may_be_stable": true, "transition_levels": [{"charges": "+2/+1", "above_valence_band_eV": 0.45, "below_conduction_band_eV": 5.08}, {"charges": "+1/0", "above_valence_band_eV": 1.18, "below_conduction_band_eV": 4.35}, {"charges": "0/-1", "above_valence_band_eV": 1.91, "below_conduction_band_eV": 3.62}, {"charges": "-1/-2", "above_valence_band_eV": 3.57, "below_conduction_band_eV": 1.96}, {"charges": "-2/-3", "above_valence_band_eV": 4.0, "below_conduction_band_eV": 1.53}, {"charges": "-3/-5", "above_valence_band_eV": 4.76, "below_conduction_band_eV": 0.77}], "capture_of_a_carrier": {"charge_before": -2, "captures": "hole", "zero_phonon_line_eV": 3.57, "relaxation_energy_eV": 1.47, "mean_phonon_energy_meV": 51, "huang_rhys_factor": 28.7, "classical_barrier_to_nonradiative_capture_eV": 0.75, "emission_peak_if_radiative_eV": 2.1, "emission_width_at_300_K_eV": 0.74}}}, "DD-RSH-CAM": {"method": {"name": "DD-RSH-CAM supercell at one k-point, with the atoms relaxed from where r²SCAN left them after a search in PBEsol, and corrected for its size, with r²SCAN's changes of energy in a larger supercell of 192 atoms", "program": "Our DFT code, after the semilocal runs in VASP 6.6.1, with our own scripts for the search, the relaxations and the size correction", "known_error": "As it's run here, against 31 measured levels of 4d and 5d metals on a site (21 in Si or Ge), this method was 0.17 eV off on average, or 13% of the gap (32% at worst), and mostly too high, where guessing mid-gap is 25% off. Any that it didn't find in the gap (6) count as at its edge. That passed our mark. It gave no value for 2 more. The tests of the method as it's run here weren't blind: the calculation, and our rules for which values count, were refined after results on those cases had been seen, though nothing was fitted to them."}, "values": {"host_band_gap_eV": 6.48, "stable_charges": [3, 2, 1, 0, -1, -2, -3, -4, -5], "transition_levels": [{"charges": "+3/+2", "above_valence_band_eV": 0.46, "below_conduction_band_eV": 6.02}, {"charges": "+2/+1", "above_valence_band_eV": 1.08, "below_conduction_band_eV": 5.4}, {"charges": "+1/0", "above_valence_band_eV": 1.69, "below_conduction_band_eV": 4.78}, {"charges": "0/-1", "above_valence_band_eV": 2.33, "below_conduction_band_eV": 4.15}, {"charges": "-1/-2", "above_valence_band_eV": 4.05, "below_conduction_band_eV": 2.43}, {"charges": "-2/-3", "above_valence_band_eV": 4.79, "below_conduction_band_eV": 1.69}, {"charges": "-3/-4", "above_valence_band_eV": 5.42, "below_conduction_band_eV": 1.06}, {"charges": "-4/-5", "above_valence_band_eV": 5.52, "below_conduction_band_eV": 0.96}], "capture_of_a_carrier": {"charge_before": -2, "captures": "hole", "zero_phonon_line_eV": 4.05, "relaxation_energy_eV": 1.55, "mean_phonon_energy_meV": 54, "huang_rhys_factor": 28.8, "classical_barrier_to_nonradiative_capture_eV": 1.01, "emission_peak_if_radiative_eV": 2.5, "emission_width_at_300_K_eV": 0.77}}}}, "formation_energy_from_the_elements_in_mid_gap": {"about": "The guest comes from its element at 0 K, and any atom that it replaces returns to its own, so no compound limits their chemical potentials. The Fermi level is in the middle of HSE06's gap, and each method has its own lowest charge there. The elements have r²SCAN's structures and magnetic orders in each method, but for weak moments and moves worth under 0.05 eV, and any change that r²SCAN found in a larger supercell is added in each. Unless it's noted otherwise, the r²SCAN and rev-vdW-DF2 values are VASP's, shifted by our DFT code's difference from it on single points in r²SCAN. The HSE06 value comes from the same code and supercells as its levels, with no dispersion forces. The rev-vdW-DF2 value comes from single points in VASP on r²SCAN's structures and spins, at each charge within 0.5 eV of the lowest in r²SCAN. HSE06's and rev-vdW-DF2's formation energies haven't been checked against measurements. HSE06's value rests on elemental Rh and Zr, and a hybrid is poorly suited to a metal with partly filled d bands.", "r²SCAN": {"program": "VASP, shifted towards our DFT code", "charge": -1, "energy_eV": 9.32}, "HSE06": {"program": "our DFT code", "charge": -1, "energy_eV": 8.9, "by_charge_with_fermi_level_at_valence_band_top_eV": {"+2": 8.12, "+1": 8.57, "0": 9.76, "−1": 11.67, "−2": 15.24, "−3": 19.23, "−5": 28.76}}, "rev-vdW-DF2": {"program": "VASP, shifted towards our DFT code", "charge": -1, "energy_eV": 9.04}, "agreement": {"on_the_sign": "they agree", "spread_eV": 0.42, "spread_as_percent_of_the_mean_size": 5}}, "explaining_quantities": {"about": "These are for the first supercell, and the charges that came out stable, except those whose energy is only an estimate. Each functional relaxes from the last one's structure, and stops once it's predicted to gain under 8 meV more (16 in r²SCAN, after its first step), so distances may be a few hundredths of an Å off its own minimum, or still the last one's. One k-point can split bonds that should be equal, by as much as 6% for a soft centre in a narrow gap, and so a splitting of that size doesn't show a real distortion. A guest's move off its site may be false too. Orbitals are Kohn–Sham ones at the supercell's one k-point, which misses the band edges, and count from that functional's own valence-band top with no correction for the cell's charge, so they aren't transition levels. The nearest atoms needn't all be bonded.", "host_band_edges_on_r²SCAN's_structure_with_the_mean_potentials_aligned": {"r²SCAN": {"valence_band_top_eV": 0.0, "conduction_band_bottom_eV": 4.39}, "HSE06": {"valence_band_top_eV": -0.73, "conduction_band_bottom_eV": 4.77}}, "host_static_permittivity_in_r²SCAN_principal_values": [21.9, 27.6, 28.1], "r²SCAN": {"moments_and_shares": "within VASP's atomic spheres", "nearest_atoms_of_the_replaced_atom_Å": {"O": [2.04, 2.13, 2.14, 2.16, 2.16, 2.26, 2.26]}, "by_charge": {"+3": {"nearest_atoms_Å": {"O": [1.86, 1.93, 2.08, 2.28]}, "guest_off_its_site_Å": 0.12, "largest_move_of_a_host_atom_Å": 0.3, "the_cell's_moment_μB": 2, "moment_on_the_guest_μB": 0.7, "highest_filled_orbital": {"eV": -0.11, "percent_on_the_guest": 1}, "lowest_empty_orbital": {"eV": 0.02, "percent_on_the_guest": 39}}, "+2": {"nearest_atoms_Å": {"O": [1.86, 1.91, 1.95, 1.99, 2.0, 2.02, 2.94]}, "guest_off_its_site_Å": 0.34, "largest_move_of_a_host_atom_Å": 0.37, "the_cell's_moment_μB": 3, "moment_on_the_guest_μB": 1.38, "highest_filled_orbital": {"eV": -0.08, "percent_on_the_guest": 0}, "lowest_empty_orbital": {"eV": 0.41, "percent_on_the_guest": 50}}, "+1": {"no_atom_moved_in_this_functional": true, "nearest_atoms_Å": {"O": [1.85, 1.96, 1.98, 2.02, 2.07, 2.07, 2.92]}, "guest_off_its_site_Å": 0.33, "largest_move_of_a_host_atom_Å": 0.36, "the_cell's_moment_μB": 2, "moment_on_the_guest_μB": 1.1, "highest_filled_orbital": {"eV": 0.2, "percent_on_the_guest": 50}, "lowest_empty_orbital": {"eV": 0.89, "percent_on_the_guest": 58}}, "0": {"no_atom_moved_in_this_functional": true, "nearest_atoms_Å": {"O": [1.97, 1.97, 2.02, 2.09, 2.1, 2.86]}, "guest_off_its_site_Å": 0.3, "largest_move_of_a_host_atom_Å": 0.31, "the_cell's_moment_μB": 1, "moment_on_the_guest_μB": 0.67, "highest_filled_orbital": {"eV": 0.66, "percent_on_the_guest": 60}, "lowest_empty_orbital": {"eV": 1.46, "percent_on_the_guest": 66}}, "-1": {"nearest_atoms_Å": {"O": [2.02, 2.04, 2.12, 2.12, 2.2, 2.91]}, "guest_off_its_site_Å": 0.36, "largest_move_of_a_host_atom_Å": 0.31, "the_cell's_moment_μB": 0, "highest_filled_orbital": {"eV": 1.22, "percent_on_the_guest": 72}, "lowest_empty_orbital": {"eV": 3.4, "percent_on_the_guest": 62}}, "-2": {"nearest_atoms_Å": {"O": [2.07, 2.08, 2.13, 2.16, 2.29, 2.65, 2.85]}, "guest_off_its_site_Å": 0.36, "largest_move_of_a_host_atom_Å": 0.57, "the_cell's_moment_μB": 1, "moment_on_the_guest_μB": 0.84, "highest_filled_orbital": {"eV": 2.07, "percent_on_the_guest": 70}, "lowest_empty_orbital": {"eV": 3.8, "percent_on_the_guest": 60}}, "-3": {"nearest_atoms_Å": {"O": [2.0, 2.06, 2.08, 2.92], "Zr": [2.75, 2.87]}, "guest_off_its_site_Å": 0.95, "largest_move_of_a_host_atom_Å": 0.48, "the_cell's_moment_μB": 0, "highest_filled_orbital": {"eV": 1.89, "percent_on_the_guest": 82}, "lowest_empty_orbital": {"eV": 4.34, "percent_on_the_guest": 36}}, "-5": {"nearest_atoms_Å": {"O": [2.07, 2.32, 2.79], "Zr": [2.47, 2.69, 2.83]}, "guest_off_its_site_Å": 1.28, "largest_move_of_a_host_atom_Å": 0.77, "the_cell's_moment_μB": 0, "highest_filled_orbital": {"eV": 2.46, "percent_on_the_guest": 64}, "lowest_empty_orbital": {"eV": 4.46, "percent_on_the_guest": 1}}}}, "HSE06": {"moments_and_shares": "Hirshfeld's and Voronoi's, in our DFT code", "nearest_atoms_of_the_replaced_atom_Å": {"O": [2.04, 2.13, 2.13, 2.15, 2.16, 2.26, 2.29]}, "by_charge": {"+2": {"nearest_atoms_Å": {"O": [1.8, 1.87, 1.96, 1.96, 1.99, 1.99, 3.01]}, "guest_off_its_site_Å": 0.36, "largest_move_of_a_host_atom_Å": 0.48, "the_cell's_moment_μB": 3, "moment_on_the_guest_μB": 1.35, "highest_filled_orbital": {"eV": -0.08, "percent_on_the_guest": 0}, "lowest_empty_orbital": {"eV": 1.45, "percent_on_the_guest": 42}}, "+1": {"nearest_atoms_Å": {"O": [1.8, 1.95, 1.97, 2.04, 2.07, 2.98]}, "guest_off_its_site_Å": 0.34, "largest_move_of_a_host_atom_Å": 0.43, "the_cell's_moment_μB": 2, "moment_on_the_guest_μB": 1.06, "highest_filled_orbital": {"eV": 0.01, "percent_on_the_guest": 27}, "lowest_empty_orbital": {"eV": 2.12, "percent_on_the_guest": 51}}, "0": {"nearest_atoms_Å": {"O": [1.95, 1.96, 2.0, 2.06, 2.1, 2.9]}, "guest_off_its_site_Å": 0.3, "largest_move_of_a_host_atom_Å": 0.33, "the_cell's_moment_μB": 1, "moment_on_the_guest_μB": 0.68, "highest_filled_orbital": {"eV": 0.39, "percent_on_the_guest": 40}, "lowest_empty_orbital": {"eV": 2.75, "percent_on_the_guest": 61}}, "-1": {"nearest_atoms_Å": {"O": [2.0, 2.02, 2.12, 2.12, 2.2, 2.97]}, "guest_off_its_site_Å": 0.37, "largest_move_of_a_host_atom_Å": 0.33, "the_cell's_moment_μB": 0, "highest_filled_orbital": {"eV": 0.98, "percent_on_the_guest": 58}, "lowest_empty_orbital": {"eV": 4.86, "percent_on_the_guest": 50}}, "-2": {"nearest_atoms_Å": {"O": [2.07, 2.08, 2.12, 2.16, 2.29, 2.64, 2.87]}, "guest_off_its_site_Å": 0.34, "largest_move_of_a_host_atom_Å": 0.55, "the_cell's_moment_μB": 1, "moment_on_the_guest_μB": 0.82, "highest_filled_orbital": {"eV": 1.98, "percent_on_the_guest": 58}, "lowest_empty_orbital": {"eV": 5.25, "percent_on_the_guest": 44}}, "-3": {"nearest_atoms_Å": {"O": [2.0, 2.02, 2.06, 2.08, 2.97], "Zr": [2.74, 2.86]}, "guest_off_its_site_Å": 0.98, "largest_move_of_a_host_atom_Å": 0.47, "the_cell's_moment_μB": 0, "highest_filled_orbital": {"eV": 2.09, "percent_on_the_guest": 72}, "lowest_empty_orbital": {"eV": 5.56, "percent_on_the_guest": 3}}, "-5": {"nearest_atoms_Å": {"O": [2.35, 2.81], "Zr": [2.46, 2.7, 2.84]}, "guest_off_its_site_Å": 1.3, "largest_move_of_a_host_atom_Å": 0.76, "the_cell's_moment_μB": 0, "highest_filled_orbital": {"eV": 2.84, "percent_on_the_guest": 52}, "lowest_empty_orbital": {"eV": 5.6, "percent_on_the_guest": 0}}}}, "DD-RSH-CAM": {"moments_and_shares": "Hirshfeld's and Voronoi's, in our DFT code", "nearest_atoms_of_the_replaced_atom_Å": {"O": [2.04, 2.12, 2.12, 2.13, 2.17, 2.26, 2.32]}, "by_charge": {"+3": {"nearest_atoms_Å": {"O": [1.89, 1.92, 1.96, 1.97, 2.1, 2.28]}, "guest_off_its_site_Å": 0.21, "largest_move_of_a_host_atom_Å": 0.3, "the_cell's_moment_μB": 2, "moment_on_the_guest_μB": 0.04, "highest_filled_orbital": {"eV": -0.1, "percent_on_the_guest": 0}, "lowest_empty_orbital": {"eV": 2.69, "percent_on_the_guest": 26}}, "+2": {"nearest_atoms_Å": {"O": [1.86, 1.87, 1.92, 1.96, 1.99, 3.0]}, "guest_off_its_site_Å": 0.39, "largest_move_of_a_host_atom_Å": 0.45, "the_cell's_moment_μB": 3, "moment_on_the_guest_μB": 1.05, "highest_filled_orbital": {"eV": -0.08, "percent_on_the_guest": 0}, "lowest_empty_orbital": {"eV": 2.9, "percent_on_the_guest": 25}}, "+1": {"nearest_atoms_Å": {"O": [1.86, 1.96, 1.98, 1.99, 2.0, 2.04, 2.97]}, "guest_off_its_site_Å": 0.35, "largest_move_of_a_host_atom_Å": 0.41, "the_cell's_moment_μB": 2, "moment_on_the_guest_μB": 0.92, "highest_filled_orbital": {"eV": 0.02, "percent_on_the_guest": 28}, "lowest_empty_orbital": {"eV": 3.31, "percent_on_the_guest": 46}}, "0": {"nearest_atoms_Å": {"O": [1.93, 1.96, 1.99, 2.04, 2.04, 2.08, 2.94]}, "guest_off_its_site_Å": 0.29, "largest_move_of_a_host_atom_Å": 0.34, "the_cell's_moment_μB": 1, "moment_on_the_guest_μB": 0.75, "highest_filled_orbital": {"eV": 0.24, "percent_on_the_guest": 29}, "lowest_empty_orbital": {"eV": 3.89, "percent_on_the_guest": 64}}, "-1": {"nearest_atoms_Å": {"O": [1.99, 2.11, 2.12, 2.18, 3.0]}, "guest_off_its_site_Å": 0.35, "largest_move_of_a_host_atom_Å": 0.35, "the_cell's_moment_μB": 0, "highest_filled_orbital": {"eV": 0.73, "percent_on_the_guest": 52}, "lowest_empty_orbital": {"eV": 6.0, "percent_on_the_guest": 46}}, "-2": {"nearest_atoms_Å": {"O": [2.08, 2.08, 2.13, 2.17, 2.27, 2.61, 2.89]}, "guest_off_its_site_Å": 0.32, "largest_move_of_a_host_atom_Å": 0.52, "the_cell's_moment_μB": 1, "moment_on_the_guest_μB": 0.85, "highest_filled_orbital": {"eV": 1.83, "percent_on_the_guest": 54}, "lowest_empty_orbital": {"eV": 6.31, "percent_on_the_guest": 39}}, "-3": {"nearest_atoms_Å": {"O": [1.99, 2.1, 2.99], "Zr": [2.75, 2.87]}, "guest_off_its_site_Å": 0.98, "largest_move_of_a_host_atom_Å": 0.45, "the_cell's_moment_μB": 0, "highest_filled_orbital": {"eV": 2.21, "percent_on_the_guest": 73}, "lowest_empty_orbital": {"eV": 6.51, "percent_on_the_guest": 2}}, "-4": {"nearest_atoms_Å": {"O": [2.32, 2.64, 2.77], "Zr": [2.72, 2.73]}, "guest_off_its_site_Å": 1.18, "largest_move_of_a_host_atom_Å": 0.73, "the_cell's_moment_μB": 1, "moment_on_the_guest_μB": 0.88, "highest_filled_orbital": {"eV": 2.95, "percent_on_the_guest": 53}, "lowest_empty_orbital": {"eV": 6.53, "percent_on_the_guest": 3}}, "-5": {"nearest_atoms_Å": {"O": [2.06, 2.38, 2.82], "Zr": [2.45, 2.69, 2.86]}, "guest_off_its_site_Å": 1.29, "largest_move_of_a_host_atom_Å": 0.76, "the_cell's_moment_μB": 0, "highest_filled_orbital": {"eV": 3.16, "percent_on_the_guest": 51}, "lowest_empty_orbital": {"eV": 6.55, "percent_on_the_guest": 0}}}}}, "structure": {"host": {"relaxed_in": "r²SCAN", "relaxed_by": "our DFT code", "cell": {"a": 5.286, "b": 5.072, "c": 5.097}, "sites": [["Zr", "4a", 0.0306, 0.2335, 0], ["O", "4a", 0.1342, 0.4323, 0.3583], ["O", "4a", 0.2294, 0.9637, 0.7512]], "starting_structure": "a calculated one from the Materials Project"}, "defect_in_r²SCAN": {"supercell_vectors_Å": [[10.572, 0.0, 0.0], [5.286, -10.144, 0.0], [5.286, 0.0, -10.195]], "the_16_nearest_atoms_from_the_guest_by_charge_Å": {"+3": [["O", -0.93, 1.48, -0.65], ["O", 0.42, 0.99, 1.6], ["O", 0.91, -1.27, -1.26], ["O", -1.39, -0.91, 1.14], ["O", 1.62, 0.97, -0.73], ["O", 1.15, -1.3, 1.16], ["O", -1.61, -0.93, -1.32], ["O", -2.18, 1.76, 1.79], ["Zr", 2.29, 0.01, 2.5], ["Zr", -0.41, -2.34, 2.48], ["Zr", 2.27, 0.05, -2.63], ["O", 0.49, 1.05, -3.32], ["Zr", 2.61, -2.38, -0.05], ["Zr", -0.43, -2.36, -2.62], ["O", -0.97, -3.33, -0.8], ["Zr", -2.73, -2.35, -0.07]], "+2": [["O", -1.05, 1.3, -0.82], ["O", 0.27, 0.97, 1.62], ["O", 1.56, 0.88, -0.79], ["O", 0.6, -1.29, -1.39], ["O", -1.48, -1.0, 0.91], ["O", 1.07, -1.33, 1.07], ["O", -2.09, -1.27, -1.63], ["Zr", 2.17, -0.05, 2.42], ["O", -2.33, 1.67, 1.64], ["Zr", -0.57, -2.41, 2.32], ["Zr", 2.05, -0.07, -2.75], ["Zr", 2.42, -2.48, -0.17], ["O", 0.3, 0.95, -3.45], ["Zr", 2.42, 2.71, -0.17], ["Zr", -0.66, -2.42, -2.73], ["Zr", -0.62, 2.76, 2.41]], "+1": [["O", -1.04, 1.31, -0.79], ["O", 1.57, 0.87, -0.78], ["O", 0.27, 0.93, 1.73], ["O", 1.04, -1.36, 1.06], ["O", 0.67, -1.34, -1.43], ["O", -1.54, -1.02, 0.95], ["O", -2.07, -1.28, -1.63], ["Zr", 2.13, -0.04, 2.39], ["O", -2.35, 1.67, 1.66], ["Zr", -0.58, -2.4, 2.31], ["Zr", 2.05, -0.09, -2.74], ["Zr", 2.4, -2.47, -0.2], ["O", 0.3, 0.94, -3.46], ["Zr", 2.42, 2.68, -0.16], ["Zr", -0.59, 2.7, 2.4], ["Zr", -0.63, -2.42, -2.72]], "0": [["O", -1.02, 1.46, -0.85], ["O", 0.31, 0.94, 1.71], ["O", 1.57, 0.93, -0.86], ["O", 1.05, -1.39, 1.08], ["O", 0.72, -1.35, -1.41], ["O", -1.53, -1.03, 0.99], ["O", -2.0, -1.27, -1.6], ["Zr", 2.14, -0.06, 2.39], ["O", -2.31, 1.65, 1.68], ["Zr", -0.55, -2.42, 2.32], ["Zr", 2.06, -0.08, -2.72], ["Zr", 2.41, -2.46, -0.19], ["Zr", 2.43, 2.65, -0.17], ["O", 0.33, 0.93, -3.49], ["Zr", -0.56, 2.68, 2.4], ["Zr", -0.58, -2.43, -2.71]], "-1": [["O", 0.25, 0.93, 1.78], ["O", 1.56, 0.93, -0.91], ["O", 1.03, -1.42, 1.05], ["O", -1.07, 1.58, -0.91], ["O", -1.58, -1.04, 0.96], ["O", 0.74, -1.41, -1.51], ["O", -2.03, -1.27, -1.66], ["Zr", 2.08, -0.05, 2.33], ["O", -2.37, 1.67, 1.64], ["Zr", -0.58, -2.41, 2.27], ["Zr", 2.36, -2.43, -0.26], ["Zr", 2.01, -0.09, -2.77], ["Zr", 2.39, 2.66, -0.24], ["Zr", -0.6, 2.68, 2.34], ["O", 0.29, 0.94, -3.55], ["Zr", -0.6, -2.41, -2.76]], "-2": [["O", -1.02, 1.55, -0.92], ["O", 1.62, 0.82, -1.02], ["O", 1.08, -1.53, 1.0], ["O", -1.57, -1.12, 0.96], ["O", 0.33, 0.75, 2.13], ["O", 1.07, -1.76, -1.66], ["O", -1.87, -1.35, -1.67], ["Zr", 2.15, -0.2, 2.31], ["O", -2.29, 1.56, 1.64], ["Zr", -0.49, -2.49, 2.21], ["Zr", -0.52, 2.54, 2.35], ["Zr", 2.46, 2.5, -0.27], ["Zr", 2.11, -0.23, -2.81], ["Zr", 2.46, -2.54, -0.3], ["O", 0.38, 0.81, -3.58], ["O", 2.99, 1.51, 1.57]], "-3": [["O", -0.92, 1.76, 0.23], ["O", 1.75, 1.01, 0.14], ["O", 1.19, -1.64, -0.37], ["O", -1.71, -1.12, -0.39], ["Zr", 2.24, -0.05, -1.6], ["Zr", -0.34, -2.36, -1.6], ["O", -1.5, -1.12, 2.24], ["Zr", -0.31, 2.57, -1.55], ["O", 0.71, 1.19, -2.7], ["O", 1.31, -1.53, 2.32], ["O", -1.38, -1.0, -2.93], ["Zr", -2.98, -0.04, -1.63], ["O", 0.51, 0.92, 3.24], ["O", 1.22, -1.38, -2.93], ["O", -2.09, 1.67, -2.3], ["O", -0.89, -3.45, 0.2]], "-5": [["O", -0.41, -0.25, 1.99], ["O", 0.89, 0.46, -1.82], ["O", -1.75, 0.72, -1.34], ["Zr", 1.81, 1.64, -0.34], ["Zr", 1.51, -0.96, 2.01], ["O", 0.58, -2.58, 0.9], ["Zr", -0.98, 1.7, 2.04], ["O", 2.49, 0.82, 1.55], ["O", 0.57, 2.89, 0.85], ["O", -2.21, -2.0, 0.79], ["O", 0.48, -2.42, -1.89], ["O", -2.84, 0.79, 1.37], ["O", 0.26, 2.92, -1.74], ["Zr", -0.93, 1.61, -2.92], ["Zr", 1.54, -0.96, -3.12], ["O", -2.43, -2.11, -1.92]]}}}, "notes": {"on all the methods": ["Charges from +3 to −5 were calculated, in a supercell of 96 atoms whose images lie 10.6 Å apart. There, at one mean-value k-point, away from Γ, VASP relaxed 194 defect structures with PBEsol, and then, with r²SCAN, the best at each charge that the defect held. A relaxation stops, often at its first step in the second functional, once it is predicted to gain under 4 meV more in the first or 8 meV in the second (16 after its first step), and that gain is counted. One that runs out of steps may have up to 50 meV left. The size correction (after Kumagai and Oba) uses a static permittivity of 22 to 28 by axis. Of the structures in PBEsol, 84 began from random distortions, at charges of +3, +2, +1, 0, −1, −2, −3, −4 and −5, and four of these came to no usable end. Where PBEsol left other forms near the best there, the lowest few were relaxed in r²SCAN too. Last, 13 in PBEsol began from the best structure of a nearby charge. That stage, with its finds carried to nearby charges, lowered the first supercell's own state by 0.16 eV at −4. Since the first supercell's size can decide between close structures, one more of them, at a charge of −5, was relaxed in r²SCAN in a larger one too. No clearly lower state came of that.", "Only the nearest neighbours are listed, so longer bonds may be left out.", "Every value leaves out spin–orbit coupling, which in r²SCAN hardly changes the host's gap.", "The host was relaxed with its symmetry kept. On a coarser k-mesh that both codes took, VASP's gap with the supercell's PAW files differs from our DFT code's in HSE06 by +0.004 eV (+0.1%), and in DD-RSH-CAM by +0.013 eV (+0.2%).", "DD-RSH-CAM's share of exact exchange comes from the electronic permittivity in r²SCAN, and wasn't made self-consistent. Fitted to the screening in the random-phase approximation on r²SCAN's bands, its inverse range is 1.49 Å⁻¹.", "The search can still miss a lower structure. In 91 settled defects of a random sample, twelve further random starting structures at each charge that they held lowered the least energy at some Fermi level by over 0.1 eV in 11, in r²SCAN's first supercell. The median of those falls was 0.4 eV (17% of the gap), and the largest 1.9 eV. Counting unstable charges too, 27 of 424 states fell by over 0.1 eV. This record's values include no such further random structures.", "At a charge of −4, the stage with random starts replaced the search's earlier state, for a gain of under 0.5 eV. That earlier state didn't go on to any larger supercell or hybrid, where it could be the lower. ", "To scale any error here, 0.1 eV is 1.8% of this crystal's gap in HSE06. The tests and other runs of ours that the methods' notes cite mostly used earlier builds of the programs."], "on r²SCAN": ["Aligned by the mean electrostatic potential, HSE06's valence-band top lies 0.73 eV below r²SCAN's, and its conduction-band bottom 0.38 eV above r²SCAN's, whose gap is 4.39 eV with the supercell's settings. Unless it is said below, a deep level stays put while those edges move, so its depth changes by that edge's shift.", "With r²SCAN, VASP also relaxed the states that are stable or nearly so in a larger supercell, of 192 atoms whose images lie 14.4 Å apart, and corrected them likewise. That changed their energies by +0.05 eV at +3, +0.08 eV at +2, +0.02 eV at +1, 0.00 eV at 0, +0.01 eV at −1, +0.02 eV at −2, +0.04 eV at −3, +0.01 eV at −4 and +0.14 eV at −5. The results include those changes, while the structures and the relaxation that follows a capture are the first cell's. Any other charge takes the change of the nearest one that was repeated. Counting from the valence-band top, the first cell alone gave (+3/+2) at 0.10 eV; (+2/+1) at 0.85 eV; (+1/0) at 1.43 eV; (0/−1) at 2.10 eV; (−1/−2) at 3.59 eV; (−2/−3) at 3.93 eV; (−3/−5) at 4.57 eV.", "The level (−3/−5) takes more than one electron at once (negative U), and there the charge −4 lies 0.12 eV higher.", "At a charge of −1, it has 6 O at 2.02 to 2.20 Å, where Zr had 7 O at 2.04 to 2.27 Å (of which 1 O is now 2.91 Å away), and lies 0.4 Å off the site. At a charge of −2, with one unpaired electron and 84% of the atoms' spin on one Rh, it has 5 O at 2.07 to 2.29 Å, where Zr had 7 O at 2.04 to 2.27 Å (of which 2 O are now 2.65 to 2.85 Å away), and lies 0.4 Å off the site. At a charge of 0, with one unpaired electron and 67% of the atoms' spin on one Rh, it has 6 O at 1.97 to 2.10 Å, where Zr had 7 O at 2.04 to 2.27 Å (of which 1 O is now 2.86 Å away), and lies 0.3 Å off the site. At a charge of +1, with two unpaired electrons and 81% of the atoms' spin on one Rh and one O, it has 6 O at 1.85 to 2.07 Å, where Zr had 7 O at 2.04 to 2.27 Å (of which 1 O is now 2.92 Å away), and lies 0.3 Å off the site. At a charge of −3, it has 4 O at 2.00 to 2.08 Å, where Zr had 7 O at 2.04 to 2.27 Å (of which 3 O are now 2.92 to 3.41 Å away), and lies 1.0 Å off the site.", "At a charge of 0 the defect can capture an electron from the conduction-band bottom, which frees 3.39 eV. The atoms then move, by 1.6 amu^½ Å in mass-weighted distance, and give 0.83 eV to phonons, so the emission peaks at 2.56 eV. Of that relaxation, 0.30 eV is the correction for the cell's size, mostly for the ions' polarisation beyond it. The motion and its forces are only those within the cell. By the forces that set off that motion, the phonons' mean energy is 69 meV, and so the Huang–Rhys factor is 12. That makes the band 0.57 eV wide at half its height in the cold, and 0.61 eV at 300 K. The two states' parabolas cross 2.0 eV up, which is the classical barrier to capture without light. Any error in HSE06's gap passes into these energies. Stiff modes rule the phonons' mean energy, so the Huang–Rhys factor is a lower bound. This isn't the light of a transition within Rh's own d or f shells, which wasn't calculated. The electron is taken from its band's edge, though by this method it first traps itself in this crystal, by perhaps 0.28 eV, which would lower the zero-phonon line by as much. In our tests of an earlier version of this method in GaN, emission peaks were 0.15 to 0.9 eV too low, or 4 to 26% of its gap.", "Where Rh has a partly filled d or f shell, its levels are less sure, since r²SCAN misplaces such a shell. That near the valence-band top, and at so high a charge, (+3/+2) may not lie in the gap at all, given the error of the correction for the cell's size. At a charge of −5 the correction for the cell's size is 1.9 eV. It takes the charge as a point, and hasn't been tested here at so high a charge, so what rests on that state is less sure than usual.", "O₂ is taken as no richer than at 1000 K and 1 bar, and all else is at 0 K. With the Fermi level less than 0.27 eV above the valence-band top, or less than 1.82 eV below the conduction-band bottom, its energy is below zero, so it would form until it had pushed the Fermi level back.", "The size correction reaches 1.9 eV in the first supercell, so the energy at a charge of −5 is less sure. The level (+3/+2) lies inside r²SCAN's own valence band, and would leave the gap if it moved with that edge to HSE06's. By this method, the last hole at a charge of +3 is bound hardly more deeply, if at all, than one that traps itself in the perfect crystal, which gains 0.52 eV with its self-interaction avoided. So it may belong or pass to the host, and that charge may not be stable. Its structure at a charge of +3, +2 and −5 isn't described here, and may differ by bonds that are broken or made. HSE06 often makes so wide a gap too narrow, by a few tenths of an eV or, in the widest, by over 2 eV, so levels may lie further from one edge or both than is given, and one just inside the true gap may be missed. The edges' error also passes into the formation energies of charged states, and of those with a shallow or localised carrier.", "The chemical potentials rest on energies at 0 K in r²SCAN, by our DFT code, of the elements, the host and any competing phases, each relaxed within its symmetry and searched for lower magnetic states in small cells. Those phases were picked from lists of known and predicted crystals by earlier calculations and learned potentials' estimates, so one may have been missed. Unmeasured cells that seem to be only the host with a little of the guest weren't counted.", "The formation energy depends only on the difference between the two chemical potentials, and other pairs may give the same."], "on HSE06": ["Our DFT code then relaxed the perfect cell and nine of the defect's structures in HSE06, on the same lattice. The perfect cell's atoms moved by up to 0.02 Å, which gained 0.05 eV, and the defect's structures were given the same moves beforehand. The valence-band top and the gap of 5.53 eV are HSE06's by our DFT code for the crystal's own cell, whose atoms were relaxed likewise, but on a k-mesh and with its symmetry kept. That widened the gap by 0.03 eV.", "At each structure's end our DFT code searched for a lower electronic state, with the net spin free. The atoms were held in that search, so it can miss a state that is lower only once they have moved. For the states that count it found none more than 0.03 eV lower.", "With r²SCAN, VASP also relaxed the states that are stable or nearly so in a larger supercell, of 192 atoms whose images lie 14.4 Å apart, and corrected them likewise. That changed their energies by +0.05 eV at +3, +0.08 eV at +2, +0.02 eV at +1, 0.00 eV at 0, +0.01 eV at −1, +0.02 eV at −2, +0.04 eV at −3, +0.01 eV at −4 and +0.14 eV at −5. HSE06 wasn't run in that cell, and its energies at those charges are given the same changes. Any other charge takes the change of the nearest one that was repeated.", "As the Fermi level rises through the gap, the defect's charge goes from +2 to +1, then 0, then −1, then −2, then −3, then −5. (+2/+1) lies 0.45 eV above the valence-band top and 5.08 eV below the conduction-band bottom. (+1/0) lies 1.18 eV above the valence-band top and 4.35 eV below the conduction-band bottom. (0/−1) lies 1.91 eV above the valence-band top and 3.62 eV below the conduction-band bottom. (−1/−2) lies 3.57 eV above the valence-band top and 1.96 eV below the conduction-band bottom. (−2/−3) lies 4.00 eV above the valence-band top and 1.53 eV below the conduction-band bottom. (−3/−5) lies 4.76 eV above the valence-band top and 0.77 eV below the conduction-band bottom. It takes more than one electron at once, but there the charge −4 lies 0.08 eV higher, so near that a negative U isn't shown.", "Counting from the valence-band top, the study from r²SCAN's energies, in HSE06's gap of 5.50 eV on r²SCAN's structure, has (+3/+2) at 0.14 eV; (+2/+1) at 0.78 eV; (+1/0) at 1.41 eV; (0/−1) at 2.10 eV; (−1/−2) at 3.60 eV; (−2/−3) at 3.96 eV; (−3/−5) at 4.62 eV.", "At a charge of −1, it has 6 O at 2.00 to 2.20 Å, where Zr had 7 O at 2.04 to 2.29 Å (of which 1 O is now 2.97 Å away), and lies 0.4 Å off the site. At a charge of 0, with one unpaired electron and 67% of the atoms' spin on one Rh, it has 6 O at 1.95 to 2.10 Å, where Zr had 7 O at 2.04 to 2.29 Å (of which 1 O is now 2.90 Å away), and lies 0.3 Å off the site. At a charge of −2, with one unpaired electron and 82% of the atoms' spin on one Rh, it has 5 O at 2.07 to 2.29 Å, where Zr had 7 O at 2.04 to 2.29 Å (of which 2 O are now 2.64 to 2.87 Å away), and lies 0.3 Å off the site. At a charge of +1, with two unpaired electrons and 84% of the atoms' spin on one Rh and one O, it has 6 O at 1.80 to 2.07 Å, where Zr had 7 O at 2.04 to 2.29 Å (of which 1 O is now 2.98 Å away), and lies 0.3 Å off the site. At a charge of −3, it has 4 O at 2.00 to 2.08 Å, where Zr had 7 O at 2.04 to 2.29 Å (of which 3 O are now 2.97 to 3.43 Å away), and lies 1.0 Å off the site.", "The defect's own relaxation in HSE06 gained 0.36 eV at +3, 0.10 eV at +2, 0.07 eV at +1, 0.02 eV at 0, 0.02 eV at −1, 0.02 eV at −2, 0.03 eV at −3, 0.04 eV at −4 and 0.04 eV at −5.", "At a charge of −2 the defect can capture a hole from the valence-band top, which frees 3.57 eV. The atoms then move, by 3.3 amu^½ Å in mass-weighted distance, and give 1.47 eV to phonons, so the emission peaks at 2.10 eV. Of that relaxation, 0.30 eV is the correction for the cell's size, mostly for the ions' polarisation beyond it. The motion and its forces are only those within the cell. By the forces that set off that motion, the phonons' mean energy is 51 meV, and so the Huang–Rhys factor is 29. That makes the band 0.65 eV wide at half its height in the cold, and 0.74 eV at 300 K. The two states' parabolas cross 0.75 eV up, which is the classical barrier to capture without light. Any error in HSE06's gap passes into these energies. Stiff modes rule the phonons' mean energy, so the Huang–Rhys factor is a lower bound. This isn't the light of a transition within Rh's own d or f shells, which wasn't calculated. This hybrid's light, as it's calculated here, wasn't checked against measurement.", "Where Rh has a partly filled d or f shell, its levels are less sure, since its starting structures and spins come from semilocal functionals, and a hybrid too can misplace such a shell. At a charge of −5 the correction for the cell's size is 1.9 eV. It takes the charge as a point, and hasn't been tested here at so high a charge, so what rests on that state is less sure than usual.", "HSE06 often makes so wide a gap too narrow, by a few tenths of an eV or, in the widest, by over 2 eV, so levels may lie further from one edge or both than is given, and one just inside the true gap may be missed.", "The search can miss holes that are trapped on separate anions, and the hybrid was given a further start for them only where its notes say so, on one choice of atoms. So a state with several holes may lie lower than any here, by some tenths of an eV or more, which would move or add levels on the valence band's side."], "on DD-RSH-CAM": ["Our DFT code then relaxed the perfect cell and nine of the defect's structures in DD-RSH-CAM, on the same lattice. The perfect cell's atoms moved by up to 0.06 Å, which gained 0.20 eV, and the defect's structures were given the same moves beforehand. The valence-band top and the gap of 6.48 eV are DD-RSH-CAM's by our DFT code for the crystal's own cell, whose atoms were relaxed likewise, but on a k-mesh and with its symmetry kept. That widened the gap by 0.08 eV. DD-RSH-CAM's share of exact exchange falls from 100% at short range to 20% at long range, which is the inverse of the crystal's electronic permittivity, and is half way between at 0.3 Å. Where a band edge is made of d levels whose shell isn't full, DD-RSH-CAM's gap can be far too wide: by 1 to 3 eV in the monoxides from MnO to NiO (Liu et al., 2020, J. Phys.: Condens. Matter 32, 015502). In our tests it is 0.7 eV too wide in TiO₂, whose shell is empty, and in LiCoO₂, whose cobalt has no moment, it is 6.5 eV where HSE06 gives 4.2.", "At each structure's end our DFT code searched for a lower electronic state, with the net spin free. The atoms were held in that search, so it can miss a state that is lower only once they have moved. For the states that count it found none more than 0.03 eV lower.", "With r²SCAN, VASP also relaxed the states that are stable or nearly so in a larger supercell, of 192 atoms whose images lie 14.4 Å apart, and corrected them likewise. That changed their energies by +0.05 eV at +3, +0.08 eV at +2, +0.02 eV at +1, 0.00 eV at 0, +0.01 eV at −1, +0.02 eV at −2, +0.04 eV at −3, +0.01 eV at −4 and +0.14 eV at −5. DD-RSH-CAM wasn't run in that cell, and its energies at those charges are given the same changes. Any other charge takes the change of the nearest one that was repeated.", "As the Fermi level rises through the gap, the defect's charge goes from +3 to +2, then +1, then 0, then −1, then −2, then −3, then −4, then −5. (+3/+2) lies 0.46 eV above the valence-band top and 6.02 eV below the conduction-band bottom. (+2/+1) lies 1.08 eV above the valence-band top and 5.40 eV below the conduction-band bottom. (+1/0) lies 1.69 eV above the valence-band top and 4.78 eV below the conduction-band bottom. (0/−1) lies 2.33 eV above the valence-band top and 4.15 eV below the conduction-band bottom. (−1/−2) lies 4.05 eV above the valence-band top and 2.43 eV below the conduction-band bottom. (−2/−3) lies 4.79 eV above the valence-band top and 1.69 eV below the conduction-band bottom. (−3/−4) lies 5.42 eV above the valence-band top and 1.06 eV below the conduction-band bottom. (−4/−5) lies 5.52 eV above the valence-band top and 0.96 eV below the conduction-band bottom.", "Counting from the valence-band top, the study from r²SCAN's energies, in HSE06's gap of 5.5 eV, has (+3/+2) at 0.14 eV; (+2/+1) at 0.78 eV; (+1/0) at 1.41 eV; (0/−1) at 2.10 eV; (−1/−2) at 3.60 eV; (−2/−3) at 3.96 eV; (−3/−5) at 4.62 eV. That puts (+3/+2) 5.36 eV, (+2/+1) 4.72 eV, (+1/0) 4.09 eV, (0/−1) 3.39 eV, (−1/−2) 1.90 eV, (−2/−3) 1.54 eV and (−3/−5) 0.88 eV below HSE06's conduction-band bottom.", "The defect's own relaxation in DD-RSH-CAM gained 0.73 eV at +3, 0.28 eV at +2, 0.14 eV at +1, 0.04 eV at 0, 0.04 eV at −1, 0.07 eV at −2, 0.12 eV at −3, 0.14 eV at −4 and 0.13 eV at −5.", "At a charge of −2 the defect can capture a hole from the valence-band top, which frees 4.05 eV. The atoms then move, by 3.3 amu^½ Å in mass-weighted distance, and give 1.55 eV to phonons, so the emission peaks at 2.50 eV. Of that relaxation, 0.30 eV is the correction for the cell's size, mostly for the ions' polarisation beyond it. The motion and its forces are only those within the cell. By the forces that set off that motion, the phonons' mean energy is 54 meV, and so the Huang–Rhys factor is 29. That makes the band 0.68 eV wide at half its height in the cold, and 0.77 eV at 300 K. The two states' parabolas cross 1.0 eV up, which is the classical barrier to capture without light. Any error in DD-RSH-CAM's gap passes into these energies. Stiff modes rule the phonons' mean energy, so the Huang–Rhys factor is a lower bound. This isn't the light of a transition within Rh's own d or f shells, which wasn't calculated. This hybrid's light, as it's calculated here, wasn't checked against measurement.", "Where Rh has a partly filled d or f shell, its levels are less sure, since its starting structures and spins come from semilocal functionals, and a hybrid too can misplace such a shell. At a charge of −5 the correction for the cell's size is 2.0 eV. It takes the charge as a point, and hasn't been tested here at so high a charge, so what rests on that state is less sure than usual.", "The charge −4 is stable by only 0.05 eV, which is within this method's error, so it may not be stable at all. In the study in r²SCAN, the last hole at a charge of +3 is bound hardly more deeply, if at all, than one that traps itself in the perfect crystal, which gains 0.52 eV with its self-interaction avoided. So it may belong or pass to the host, and that charge may not be stable.", "The search can miss holes that are trapped on separate anions, and the hybrid was given a further start for them only where its notes say so, on one choice of atoms. So a state with several holes may lie lower than any here, by some tenths of an eV or more, which would move or add levels on the valence band's side."]}, "run_times": ["HSE06 single point, with a search for lower states, in our DFT code, 2 runs (96 atoms): 512 to 769 s each on 8 vCPUs (AMD EPYC, Intel Xeon).", "HSE06 relaxation, with a search for lower states, in our DFT code, 10 runs (96 atoms): 405 to 6,917 s each on 8 vCPUs (AMD EPYC, Intel Xeon).", "HSE06 band edges of the host in our DFT code (12 atoms): 16 s on 16 vCPUs (AMD EPYC).", "HSE06 relaxation of the host's own cell in our DFT code (12 atoms): 37 s on 8 vCPUs (AMD EPYC).", "HSE06 band edges of the host in our DFT code (12 atoms): 73 s on 8 vCPUs (Intel Xeon).", "DD-RSH-CAM single point, with a search for lower states, in our DFT code, 2 runs (96 atoms): 825 to 1,396 s each on 8 vCPUs (AMD EPYC, Intel Xeon).", "DD-RSH-CAM relaxation, with a search for lower states, in our DFT code, 10 runs (96 atoms): 855 to 16,931 s each on 8 vCPUs (AMD EPYC, Intel Xeon).", "DD-RSH-CAM band edges of the host in our DFT code (12 atoms): 26 s on 16 vCPUs (AMD EPYC).", "DD-RSH-CAM relaxation of the host's own cell in our DFT code (12 atoms): 79 s on 8 vCPUs (AMD EPYC).", "DD-RSH-CAM band edges of the host in our DFT code (12 atoms): 36 s on 8 vCPUs (AMD EPYC).", "HSE06 single point of a reference in our DFT code, 2 runs (1 to 2 atoms): 18 to 41 s each on 8 vCPUs (AMD EPYC).", "r²SCAN single point, with a search for lower states, in our DFT code, 9 runs (96 atoms): 90 to 579 s each on 8 vCPUs (AMD EPYC, Intel Xeon).", "r²SCAN single point of a reference in our DFT code, 2 runs (1 to 2 atoms): 3 to 8 s each on 8 vCPUs (AMD EPYC).", "G₀W₀ of the host in our DFT code (12 atoms): 18 s on 16 vCPUs (AMD EPYC).", "G₀W₀ of a doped supercell in our DFT code, 3 runs (96 atoms): 93 to 100 s each on 16 vCPUs (AMD EPYC, Intel Xeon)."]}